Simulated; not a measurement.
{"formula": "Ba3V4O13", "space_group": "C2/c", "property": "the electronic and static permittivities, Born charges and optical vibrations at Γ", "method": {"name": "the dielectric response, starting from the crystal as relaxed in HSE06", "program": "our DFT code", "run_in": "HSE06", "as_run": ["Our DFT code calculated the response to a field and the vibrations at Γ by perturbation theory in HSE06, for the relaxed crystal. The force constants come from a coarser k-mesh than usual, and are corrected by the change that r²SCAN shows between the two."], "by_quantity": ["birefringence: HSE06, of the electrons alone, at long wavelengths; in size", "refractive index: HSE06, of the electrons alone, at long wavelengths"], "in_general": "Perturbation theory gives the electronic permittivity and, except in most magnets, the Born charges. Where it can't take the ground state's functional, another stands in. Harmonic vibrations give the ions' part. Against measurements, r²SCAN's electronic permittivity was typically 5% off (HSE06's 2%), at worst 31% high or 66% low, and the top frequency 3%. Across 120 crystals, r²SCAN's static permittivity was typically 4% off below 20, and 21% above. Our DFT code gives the electrons' response and force constants. A repeat uses VASP. Our own scripts take slopes where runs give only forces or Berry phases, impose symmetry and sum rules, find the modes, and apply Gonze and Lee's formulas."}, "notes": ["Our DFT code calculated the response to a field and the vibrations at Γ by perturbation theory in HSE06, for the relaxed crystal. The force constants come from a coarser k-mesh than usual, and are corrected by the change that r²SCAN shows between the two."], "values": {"electronic_permittivity": 3.12, "static_permittivity": 10.4, "refractive_index": 1.766, "birefringence": 0.042, "lowest_optical_vibration_at_Γ_in_cm⁻¹": 44, "highest_vibration_at_Γ_without_the_longitudinal_shift_in_cm⁻¹": 1001, "highest_vibration_at_Γ_with_the_longitudinal_shift_in_cm⁻¹": 1016}, "structure": {"cell": {"a": 15.832, "b": 8.953, "c": 10.303, "beta": 110.15}, "sites": [["Ba", "4e", 0, 0.0981, 0.25], ["Ba", "8f", 0.2012, 0.1779, 0.6867], ["V", "8f", 0.0883, 0.1943, -0.0069], ["V", "8f", 0.1094, 0.4742, 0.3593], ["O", "4e", 0, 0.4155, 0.25], ["O", "8f", 0.0203, 0.158, 0.5435], ["O", "8f", 0.1044, 0.3924, -0.0209], ["O", "8f", 0.1265, 0.0992, 0.8848], ["O", "8f", 0.1427, 0.1435, 0.157], ["O", "8f", 0.1622, 0.3229, 0.435], ["O", "8f", 0.166, 0.4591, 0.7665]], "relaxed_in": "HSE06", "starting_structure": "a measured one from the Crystallography Open Database"}, "notes_on_the_results": {"notes": ["Electronic permittivity ε∞, with the ions held: 3.18 along b, and from 3.03 to 3.15 in the plane of a and c, with a mean of 3.12. Well below the gap and above the vibrations, the mean gives a refractive index of 1.766, and the birefringence is 0.042.", "Born charges in e, as means over directions, with their range over an element's sites: Ba +2.70 to +3.00, V +3.54 to +3.88, O −2.14 to −1.56.", "Static permittivity, with the ions free and the cell held: 11.2 along b, and from 9.22 to 10.7 in the plane of a and c, with a mean of 10.4. Of the 7.23 that the ions add to the mean, 1.07 comes from the vibration at 106 cm⁻¹ (kinetic energy 56% O, 22% V and 22% Ba), 0.98 from that at 133 cm⁻¹ (45% Ba, 34% O and 21% V) and 0.92 from that at 69 cm⁻¹ (50% Ba, 34% O and 16% V). The lowest vibration that adds 0.1 or more is at 51 cm⁻¹ (40% Ba, 37% O and 23% V), and adds 0.71. The polar vibrations' mean frequency, weighted by what each adds and taken over inverse squares, is 90 cm⁻¹.", "Optical vibrations at Γ, without the longitudinal shift, run from 44 to 1001 cm⁻¹, and number 117. The lowest one's kinetic energy is 44% Ba, 37% O and 19% V, and the highest one's 83% O and 17% V. With the field that a long polar wave brings, the highest frequency in any direction is 1016 cm⁻¹, and that vibration's kinetic energy is 76% O and 24% V."]}, "run_times": {"this_calculation": ["Our DFT code, HSE06 DFPT Γ-point phonons with their ground state (40 atoms, 9 k-points): 29 min on 32 vCPUs (Intel Xeon).", "Our DFT code, r²SCAN DFPT Γ-point phonons with their ground state, 2 runs (40 atoms): 56 s (9 k-points) and 94 s (18 k-points) on 16 vCPUs (AMD EPYC).", "Our DFT code, HSE06 single point (40 atoms, 6 k-points): 34 s on 16 vCPUs (AMD EPYC).", "Our DFT code, HSE06 DFPT permittivity and Born charges with their ground state (40 atoms, 6 k-points): 8.4 min on 32 vCPUs (AMD EPYC).", "Together these used 21 vCPU-hours."]}}